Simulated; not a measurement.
{"formula": "InSe", "space_group": "R3m", "property": "piezoelectric response", "method": {"name": "r²SCAN+rVV10, from the Berry phases and stresses of strained cells, the Born charges and the vibrations at Γ, at 0 K, with the response to a field in r²SCAN", "program": "dft", "known_error": "In our tests of r²SCAN on three crystals like wurtzite, d₃₃ was 2 to 20% from the measured one, and a soft crystal's coefficients, or those whose electrons' and atoms' parts largely cancel, can be much further off."}, "notes": ["The coefficients are the independent ones of one domain, in Voigt's notation, with x along a and y in the plane of a and b. e is for a held strain, and d for a free crystal."], "caution": "Some of these results are doubtful; see the notes after them.", "values": {"largest_longitudinal_e_C_per_m2": 0.05, "largest_longitudinal_d_pC_per_N": 1.7, "largest_shear_d_pC_per_N": 4.1, "size_of_hydrostatic_d_pC_per_N": 0.4, "largest_longitudinal_g_mV_m_per_N": 20.0, "largest_thickness_coupling_k2_percent": 0.1, "largest_shear_thickness_coupling_k2_percent": 0.2, "largest_clamped_film_e31f_C_per_m2": 0.04, "largest_harvesting_figure_GPa": 0.0, "e_C_per_m2": {"e15": 0.04, "e22": -0.02, "e31": 0.02, "e33": 0.0}, "d_pC_per_N": {"d15": 4.1, "d22": -0.1, "d31": 0.3, "d33": -0.2}, "elastic_constants_GPa": {"C11": 71.6, "C12": 23.8, "C13": 12.8, "C33": 32.4, "C44": 10.1, "C14": 3.0}}, "measured": ["Measured: C33 36 GPa."], "structure": {"cell": {"a": 4.019, "c": 25.252}, "sites": [["In", "3a", 0, 0, 0], ["In", "3a", 0, 0, 0.1103], ["Se", "3a", 0, 0, 0.2832], ["Se", "3a", 0, 0, 0.4938]], "relaxed_in": "r²SCAN+rVV10", "starting_structure": "a calculated one from the Materials Project"}, "ground_state": {"method": "r²SCAN+rVV10", "program": "dft", "energy_above_hull_meV_per_atom": 0, "magnetic_order": "none"}, "notes_on_the_results": {"notes": ["The longitudinal e is largest in size along (x, y, z) = (0.00, −0.86, 0.51), at +0.05 C/m². Of that, +0.39 comes from the electrons with the atoms held, and −0.34 from the atoms' shifts, to which the vibration at 176 cm⁻¹ (60% Se and 40% In, by kinetic energy) gives −0.48.", "A plate's most nearly longitudinal thickness vibration has a coupling k² of up to 0.1%, with the plate's normal along (x, y, z) = (0.00, −0.71, 0.71). Along it, the static permittivity with the cell held is 9.2, and the stiffness against stretching is 45 GPa. A shear thickness vibration's k² is up to 0.2%, with the normal along (x, y, z) = (0.00, 1.00, 0.03).", "In a film that its substrate holds in the plane, the transverse coefficient e₃₁,f, which is the charge on its faces for a stretch in the plane, is up to 0.04 C/m² in size, with the film's normal along (x, y, z) = (0.00, 0.79, 0.62). The harvesting figure e₃₁,f²/ε is under 0.1 GPa.", "In size, the largest longitudinal d is 1.7 pC/N, along (x, y, z) = (0.00, −0.83, 0.56). The largest voltage coefficient g of a plate with electrodes on its faces, which is d over the free crystal's permittivity, both along its normal, is 20.0 mV m/N, along (x, y, z) = (0.00, −0.80, 0.59). The largest shear coefficient of any cut is 4.1 pC/N in size, with the field along any direction normal to c, and the shear in a plane that contains the field. The hydrostatic coefficient, which is the polarisation that an equal pressure on all sides gives, is 0.4 pC/N in size. For a field along the polar axis, in whichever sense gives the larger result, the least of the three principal strain coefficients is −0.2 pC/N. That is no further from zero than its error of 0.8 pC/N, so its sign isn't settled.", "No total e here reaches 0.1 C/m², and two programs' values can differ by 0.02 C/m², so e and the figures that follow from it are rough.", "The remaining notes are on the crystal's structure and ground state.", "At its size, the gap in r²SCAN+rVV10 is typically 20 to 40% too narrow, by our tests, and can be under half the real one."]}, "run_times": {"this_property": ["r²SCAN+rVV10 finite-difference Γ-point phonons with their ground state (4 atoms, 242 k-points): 2.0 min on 16 vCPUs (AMD EPYC).", "r²SCAN DFPT permittivity and Born charges with their ground state (4 atoms, 242 k-points, 2,304-point k-mesh for the field's response in a reduced basis): 5.3 min on 16 vCPUs (AMD EPYC).", "r²SCAN+rVV10 single point with Berry-phase polarisation (4 atoms, 11×11×11 k-mesh): 34 s on 4 vCPUs (AMD EPYC).", "r²SCAN+rVV10 single point with Berry-phase polarisation, 4 runs (4 atoms, 11×11×11 k-mesh): 23 to 67 s each on 16 vCPUs, summing to 2.5 min.", "Together these used 2.7 vCPU-hours."]}}